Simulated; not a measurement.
{"formula": "Cs2SeCl4", "space_group": "I4/mmm", "property": "relaxed structure and formation energy", "method": {"name": "r²SCAN+rVV10", "program": "dft"}, "notes": ["A learned potential took the relaxation's first steps, and DFT finished it. No distortion of lower symmetry was looked for, except any that an order of spins or orbitals brings, so the crystal may be unstable against one.", "The hull is built from a list of measured and predicted phases of these elements, in the same method. Most of those were relaxed by a learned potential and then loosely by DFT, which in a few left the potential's cell as it was.", "The formation energy is relative to bcc Cs, trigonal Se and Cl₂ molecules.", "Our list of phases has no other structure of this formula, so none was compared.", "The gap of a halide in r²SCAN+rVV10 is typically 25 to 35% too narrow, by our tests."], "values": {"formation_energy_eV_per_atom": -1.543, "energy_above_hull_meV_per_atom": 58, "cohesive_energy_eV_per_atom": 2.9, "band_gap_eV": 2.54, "gap_is_direct": false, "least_direct_gap_eV": 2.57, "density_g_per_cm3": 3.18, "volume_Å3_per_atom": 36.33, "magnetic_order": "none", "dimensions_of_bonding": 3, "is_polar": false, "nearest_neighbours_Å": {"Se–Cl": 2.47, "Cs–Cl": 3.5}, "neighbours": {"Cs": "8 Cl at 3.50 Å [distorted CsCl₈ cube]", "Se": "4 Cl at 2.47 Å [SeCl₄ square]", "Cl": "1 Se at 2.47 Å and 4 Cs at 3.50 Å"}, "lowest_mixture_of_other_formulas": [{"formula": "Cs2SeCl6", "space_group": "Fm-3m", "share_of_atoms": 0.643, "formation_energy_eV_per_atom": -1.451, "structure_is_from": "the Materials Project"}, {"formula": "CsCl", "space_group": "Pm-3m", "share_of_atoms": 0.286, "formation_energy_eV_per_atom": -2.341, "structure_is_from": "the Materials Project"}, {"formula": "Se", "share_of_atoms": 0.071}], "energy_above_that_mixture_meV_per_atom": 58}, "structure": {"cell": {"a": 7.38, "c": 9.34}, "sites": [["Cs", "4d", 0, 0.5, 0.25], ["Se", "2a", 0, 0, 0], ["Cl", "8h", 0.2362, 0.2362, 0]], "relaxed_in": "r²SCAN+rVV10", "before_relaxation": {"source": "a calculated one from the Alexandria database", "space_group": "I4/mmm", "cell": {"a": 7.714, "c": 9.519}, "sites": [["Cs", "4d", 0, 0.5, 0.25], ["Se", "2a", 0, 0, 0], ["Cl", "8h", 0.2272, 0.2272, 0]]}}, "notes_on_the_results": {"notes": ["The relaxed crystal is itself among the listed phases, one from Alexandria.", "No moments survive from a start with parallel spins.", "The band gap is indirect, from the zone-boundary point k = (0.5, 0.5, 0.5) to a point near k = (0.51, 0, 0). The least direct gap lies at a point near k = (0.53, 0, 0). Here k is in the reciprocal axes of the conventional cell."], "on_the_method": {"known_error": "On compounds with a large volume per atom in our tests, it missed measured formation enthalpies by 0.06 eV per atom and volumes by 1.7% on average. Its competing phases and elements may have used any of our builds. Put on one zero, their energies agreed within 0.13 meV per atom in nine of ten, but about one magnetic run in fifty ended in another state."}}, "run_times": {"relaxation_and_ground_state": ["The learned potential PET-MAD, first guess at the structure, which DFT may not use (7 atoms): 18 s on 4 vCPUs (AMD EPYC).", "r²SCAN+rVV10 single point (7 atoms, 45 k-points, spin-polarised): 18 s on 4 vCPUs (Intel Xeon).", "r²SCAN+rVV10 relaxation (7 atoms, 45 k-points, 6 steps): 24 s on 4 vCPUs (Intel Xeon).", "r²SCAN+rVV10 relaxation (7 atoms, 144 k-points, 2 steps): 10 s on 16 vCPUs (Intel Xeon).", "r²SCAN+rVV10 single point with band energies, 2 runs (7 atoms, 45 k-points): 16 s (bands at 38 k-points) and 16 s (bands at 20 k-points) on 4 vCPUs (Intel Xeon).", "Together these used 8.8 vCPU-minutes."]}}